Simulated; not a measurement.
{"formula": "NbVO4", "space_group": "P2_1/c", "property": "band gap and magnetic moments under pressure", "method": {"name": "r²SCAN+U (U = 1 eV on V), from cells of slightly less and more volume with the shape and atoms relaxed, at 0 K", "program": "dft", "known_error": "In our tests of r²SCAN on nine mostly stiff crystals without moments, the gap's dE/d ln V was on average 1.0 eV from the measured one and its dE/dP 7 meV per GPa, though a soft crystal's error per GPa can be many times that, and those tests say nothing of a magnet's slopes."}, "notes": ["The remaining notes are on the crystal's structure and ground state.", "In our tests on oxides, the gap in r²SCAN with a U missed measured ones by 0.5 eV on average, and was about as often too wide as too narrow.", "r²SCAN+U can choose the wrong magnetic order, or give one to a crystal that really has none."], "caution": "The crystal's structure or ground state is in some doubt; see the notes after the results.", "structure": {"cell": {"a": 5.602, "b": 4.691, "c": 5.581, "beta": 114.42}, "sites": [["Nb", "2a", 0, 0, 0], ["V", "2d", 0.5, 0, 0.5], ["O", "4e", 0.1454, 0.203, 0.3412], ["O", "4e", 0.342, 0.6974, 0.6444]], "relaxed_in": "r²SCAN+U (U = 1 eV on V)", "starting_structure": "a calculated one from the Alexandria database"}, "values": {"gap_slope_with_pressure_meV_per_GPa": -15.9, "gap_slope_with_log_volume_eV": 3.46, "least_direct_gap_slope_with_log_volume_eV": 2.52, "log_moment_slope_with_log_volume": 0.3, "hydrostatic_bulk_modulus_GPa": 218}, "ground_state": {"method": "r²SCAN+U", "program": "dft", "energy_above_hull_meV_per_atom": 15, "band_gap_eV": 0.89, "magnetic_order": "antiferromagnetic"}, "notes_on_the_results": {"notes": ["With 2% less and more volume (steps of 0.02 in ln V), and the shape and atoms relaxed, in the same magnetic order, the pressure changes by +4.56 and −4.15 GPa, which is a bulk modulus of 218 GPa. Each 1% of volume changes a by 0.34%, b by 0.38% and c by 0.30%, and the angles too.", "The r²SCAN+U gap changes by −70 meV when squeezed and by +68 meV when stretched, so dE/d ln V is 3.46 eV and dE/dP is −15.9 meV per GPa.", "The least direct gap changes by −52 meV when squeezed and by +49 meV when stretched, so its dE/d ln V is 2.52 eV and its dE/dP is −11.6 meV per GPa.", "The integral of the spin density's size, which is 0.35 μB per atom, changes by −0.60% when squeezed and by +0.60% when stretched, so d ln m/d ln V is 0.30.", "The remaining notes are on the crystal's structure and ground state.", "The crystal lies 15 meV per atom above another structure of this formula, one from OQMD in space group C2/m."]}, "run_times": {"this_property": ["r²SCAN+U relaxation in a fixed cell, 7 runs (24 atoms, 144 k-points, spin-polarised): from 41 s to 2.5 min (both of those: 3 steps) on 16 vCPUs, summing to 12 min.", "r²SCAN+U single point with band energies, 3 runs (24 atoms, 144 k-points, spin-polarised): from 43 s (bands at 47 k-points) to 82 s (bands at 46 k-points) on 16 vCPUs (Intel Xeon), summing to 3.1 min.", "Together these used 3.9 vCPU-hours."]}}